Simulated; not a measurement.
{"formula": "CoSc7I12", "space_group": "R-3", "property": "Bader charges", "method": {"name": "r²SCAN+rVV10, with Bader's analysis of the density", "program": "our DFT code", "known_error": "In our tests on over 100 crystals, our DFT code's and VASP's mean charges of an element differed by 0.01 e in the median, and by about 0.3 e at most, in perchlorates, where our DFT code's match a calculation with all the electrons."}, "notes": ["Sites are numbered by element in the order of the structure's list, and are given only where an element's atoms differ by 0.05 e or more.", "A Bader charge is not an oxidation state: in a salt it's usually smaller, and in an alloy it also counts how the atoms share the space.", "Our own script averages the atoms' charges, and gives any maximum of the density on a bond between two like atoms of a non-metal or metalloid to those atoms.", "The values leave out spin–orbit coupling."], "caution": "The crystal's structure or ground state is in some doubt; see the notes after the results.", "values": {"mean_charges_e": {"Co": -2.85, "Sc": 1.58, "I": -0.68}, "charges_of_unlike_sites_e": {"Sc1": 1.75, "Sc2": 1.55}, "mean_basin_volumes_Å3": {"Co": 29.8, "Sc": 12.4, "I": 44.2}}, "structure": {"cell": {"a": 14.811, "c": 10.218}, "sites": [["Co", "3a", 0, 0, 0], ["Sc", "3b", 0, 0, 0.5], ["Sc", "18f", 0.0426, 0.1513, 0.8673], ["I", "18f", 0.0216, 0.5877, 0.6611], ["I", "18f", 0.0513, 0.1779, 0.3359]], "relaxed_in": "r²SCAN+rVV10", "starting_structure": "a calculated one from the Materials Project"}, "ground_state": {"method": "r²SCAN+rVV10", "program": "our DFT code", "energy_above_hull_meV_per_atom": 0, "magnetic_order": "none"}, "notes_on_the_results": {"notes": ["The remaining notes are on the crystal's structure and ground state.", "The ground state's band edges weren't searched for again with spin–orbit coupling, so its gap with that may be too wide.", "In r²SCAN+rVV10, a gap as narrow as this crystal's is often half the real one, or less."]}, "run_times": {"this_property": ["Our DFT code, r²SCAN+rVV10 single point with Bader charges (20 atoms, 4×4×4 k-mesh): 36 s on 16 vCPUs (AMD EPYC)."]}}